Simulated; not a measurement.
{"material": "amorphous Sn₁₅Ge₁₄Te₇₁", "nominal_atomic_percent": {"Ge": 14.0, "Sn": 15.0, "Te": 71.0}, "how_its_cells_were_made": "A learned potential (a NEP) cooled 6 melts of about 100 atoms (starting temperature 1200 K) at 0.7 K/ps, under 0.3 GPa, and another, PET-MAD, annealed them. VASP, in r²SCAN+rVV10 without spin, then relaxed each glass's atoms and volume at 0 K. The melts were cooled under a load, which was chosen to bring six trial glasses near their measured densities. So fast a quench leaves more disorder than a real glass has, and the composition may really crystallise or unmix.", "cell": "Number 1 of 6. One cell's values scatter about the glass's.", "atoms_in_the_cell": {"Ge": 14, "Sn": 15, "Te": 71}, "structure": {"method": "A learned potential's quench, last relaxed in r²SCAN+rVV10 by our DFT code.", "cubic_cell_side_angstrom": 15.134, "positions_angstrom": {"Ge": [[8.51, 2.61, 12.15], [1.95, 2.22, 13.38], [2.84, 3.33, 6.6], [4.43, 5.9, 5.43], [8.16, 0.2, 9.65], [10.34, 11.05, 7.16], [4.96, 12.62, 9.02], [12.76, 4.12, 3.68], [5.68, 10.98, 14.63], [13.03, 10.89, 13.67], [9.79, 2.03, 6.12], [10.09, 6.55, 13.23], [6.05, 7.35, 13.19], [0.62, 4.7, 0.97]], "Sn": [[10.89, 14.31, 12.15], [4.74, 3.84, 10.69], [14.24, 8.1, 1.2], [0.29, 11.81, 2.54], [0.72, 11.61, 7.6], [11.07, 6.74, 5.97], [1.24, 0.59, 2.15], [9.27, 4.21, 2.88], [10.49, 3.91, 9.01], [11.25, 11.25, 3.79], [4.28, 2.63, 3.26], [6.79, 9.37, 9.98], [0.43, 0.53, 6.18], [10.63, 9.66, 10.5], [2.03, 8.2, 12.97]], "Te": [[13.29, 2.44, 7.33], [8.9, 5.57, 10.95], [8.38, 8.6, 1.8], [8.87, 14.01, 1.54], [10.19, 11.58, 1.09], [11.7, 8.89, 15.09], [2.69, 10.62, 11.33], [0.36, 3.61, 9.55], [11.02, 13.22, 5.84], [11.45, 2.23, 11.22], [1.98, 4.36, 11.84], [0.65, 10.08, 14.87], [3.85, 14.83, 3.42], [13.2, 6.43, 9.73], [13.72, 4.8, 6.03], [4.38, 8.57, 14.83], [2.54, 5.85, 7.26], [3.85, 6.16, 2.84], [6.16, 10.4, 2.23], [14.03, 2.86, 1.74], [7.21, 12.64, 3.48], [15.11, 10.4, 10.33], [1.02, 6.39, 3.01], [14.65, 6.01, 14.17], [5.88, 3.14, 13.35], [12.37, 7.73, 12.19], [12.92, 12.85, 0.48], [13.57, 13.05, 11.62], [11.7, 4.09, 13.52], [6.33, 7.68, 5.73], [7.12, 6.58, 3.24], [5.37, 10.75, 7.17], [8.87, 4.63, 5.79], [14.73, 0.1, 10.43], [2.95, 3.59, 0.29], [5.38, 3.41, 5.94], [6.12, 14.78, 8.11], [14.46, 14.34, 3.85], [14.64, 1.32, 13.73], [7.66, 0.7, 4.94], [12.47, 10.02, 8.26], [4.81, 6.75, 10.97], [11.29, 0.22, 15.05], [9.65, 2.63, 14.76], [11.17, 1.99, 3.75], [0.45, 14.01, 14.78], [5.74, 11.94, 11.39], [3.04, 9.42, 7.83], [0.55, 7.59, 9.91], [11.63, 6.39, 3.01], [3.62, 0.38, 12.48], [1.4, 2.84, 4.49], [2.85, 10.9, 3.66], [13.92, 13.98, 8.04], [3.09, 14.28, 6.11], [8.03, 9.01, 12.8], [7.17, 1.94, 2.49], [9.18, 7.51, 8.95], [8.63, 11.58, 9.08], [3.48, 12.37, 0.27], [7.77, 2.72, 9.07], [13.73, 9.91, 3.96], [4.7, 14.8, 14.94], [7.04, 5.35, 14.57], [7.9, 15.1, 12.26], [2.23, 1.77, 8.62], [9.47, 9.48, 5.21], [10.67, 14.81, 9.17], [2.48, 13.35, 9.16], [10.3, 11.58, 12.85], [2.05, 8.8, 5.2]]}}, "density": {"method": "The volume that VASP's r²SCAN+rVV10 gave after the learned potential's quench.", "known_error": "It was about 4% under the measured density in 32 chalcogenide glasses and films.", "g_per_cm3": 5.68}, "thermal_conductivity": {"method": "Calculated by the harmonic theory of Allen and Feldman, in r²SCAN+rVV10 without spin, by our plane-wave PAW DFT code. That relaxed the cell's atoms again at its volume, to 0.003 eV/Å, and found its force constants by perturbation theory, at 300 eV and Γ. They were interpolated to 4×4×4 wavevectors. The long-ranged forces of the Born charges are left out in this cell, where the filled and empty levels at that k-point, which may be a defect's, lie within 0.5 eV, and the levels there are smeared by 0.05 eV. A mode's diffusivity sums its couplings to the others by the heat flux, and we gave that sum's delta function a Gaussian's standard deviation of 0.27 meV, which is four spacings of the lower half of the modes. The modes have Bose–Einstein statistics, and the structure is frozen at every temperature. Anharmonicity, the long free paths of sound waves, any electrons' heat and a film's interfaces are left out.", "known_error": "It usually reads low, and it failed its check on changes. For about 35 chalcogenide glasses and films at room temperature, it gave a median of about 0.75 of the measured value, and 0.6 to 1.15 for eight in ten. Most bulk selenides read about 0.7, as did Ge₂Sb₂Te₅, the best-measured film, while one laboratory's films and two Te-rich glasses mostly read high. It followed the changes among bulk Ge–Ga–Se glasses, but among like tellurides it did worse than assuming none. Other temperatures are unchecked, and many such glasses soften or crystallise below 600 K.", "at_300_k_w_per_m_k": 0.142, "along_x_y_and_z_at_300_k_w_per_m_k": [0.147, 0.15, 0.128], "by_temperature_w_per_m_k": {"100 K": 0.135, "150 K": 0.139, "200 K": 0.14, "250 K": 0.141, "300 K": 0.142, "400 K": 0.142, "500 K": 0.142, "600 K": 0.142}}, "run_times": ["r²SCAN+rVV10 relaxation, perturbation theory and Allen–Feldman sums in our DFT code (100 atoms): 3,165 s on 16 vCPUs (AMD EPYC)."]}